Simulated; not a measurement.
{"material": "Au on CdSe(10-10)", "family": "semiconductors under one contact", "design": {"semiconductor": "CdSe", "face": "(10-10)", "contact": "Au"}, "name": "Au on CdSe(10-10)", "semiconductor": "CdSe", "semiconductor_face": "(10-10)", "contact": "Au", "contact_structure": "fcc", "contact_space_group": "Fm-3m", "spin": "none, so any magnetic order is left out", "terminating_element": null, "segregated_element": null, "method": "Periodic cells of alternating semiconductor and contact, each with two interfaces and its own orientation of the contact, which takes the strain. The learned potential PET-MAD chose each cell's endings and arrangement. Our DFT code then relaxed all but the semiconductor's middle in r²SCAN (PAW, 480 eV). A barrier joins r²SCAN's Fermi level to the bulk's HSE06 band edges through the electrostatic potential in that middle, with spin–orbit coupling in the valence edge. It and the interface energy are means of the cell's two interfaces. The interface energy is against the bulk semiconductor and the strained contact, whose strain energy is the learned potential's, at the chemical potentials given, which are in the middle of any range that is left free, and against the pure element for any added atoms. That with no reservoir has each cell at the potentials that favour it least, of those that the two crystals allow. A relaxation has settled once its forces are under 0.12 eV/Å and the next step promises under 0.03 eV, or once they are under 0.35 eV/Å and two steps have gained under 0.03 eV.", "check_against_measurements": {"summary": "The calculated electron barriers were compared with 84 published values, for cleanly laid metals and a few silicides on 16 semiconductors, and their difference between two semiconductors under one contact was 0.42 eV off (root mean square), or 0.38 eV without two partly finished cases. Diamond, SiC, GaN and ZnO were then set aside, as their barriers had been 0.6 to 1.2 eV off in separate checks of changing the contact, and on the other eleven it was 0.30 eV off, against 0.58 eV for predicting none, with barriers that were 0.16 eV too low on average, and nearly 0.4 eV on ZnS, ZnTe and CdTe. The difference between two contacts on one III–V crystal was worse than predicting none, and so was that between two nitrides or other such compounds on Si or Ge. On Ge, counting a later comparison, six of the seven contacts that were calculated under 0.35 eV measure 0.49 to 0.60. The ordered alloys, InAs, GaSb, AlSb, AlP, BP, BAs, BeTe, CdSe, the polar faces of CdS, compound contacts on any of these but Si and Ge, hole barriers, interface energies and the effect of changing the face are unchecked.", "properties": {"electron barrier": {"bar": "missed, with an error in a change of 0.42 eV, against a bar of 0.40 and 1.50 for predicting no change, once two partly finished cases are counted", "least_change_taken_as_resolved": "0.45 eV"}}, "failed": {"a barrier's change between two contacts on one III–V crystal": "an error in a change of 0.22 eV, against a bar of 0.40 and 0.17 for predicting no change", "a barrier's change between two nitrides or other such compounds on Si or Ge": "an error in a change of 0.36 eV, against a bar of 0.40 and 0.26 for predicting no change"}}, "notes": ["with one cell, the barrier is that of the arrangement found, and another search could give a different one", "every interface is clean and at 0 K; the search lets the outer 3 to 4 Å of each crystal mix, which for a reactive metal can take up most or all of the contact, as that may be only 11 Å thick", "the search is short and can miss the lowest arrangement, and the barriers have no image lowering or band bending", "the k-mesh is shifted to leave out the zone's centre, so states at a band's very edge aren't sampled; a negative barrier means that the Fermi level lies in the band, and its size is rough", "VASP supplied the band edges' small steps from the k-mesh to the true extrema, and the spin–orbit shift"], "electron_barrier_eV": 0.41, "hole_barrier_eV": 1.0, "hse06_band_gap_eV": 1.41, "interface_energy_J_per_m2": 0.53, "interface_energy_with_no_reservoir_J_per_m2": 0.53, "values_are": "means over the cells", "cells_without_a_result": 0, "barrier_standard_error_eV": 0.14, "barrier_standard_error_is": "from the 0.14 eV by which such a contact's cells usually scatter", "chemical_potentials_against_the_elements_eV": {"Cd": -0.76, "Se": -0.76, "Au": 0.0}, "cells": [{"contact_face": "(111)", "contact_strains_percent": [-0.6, -6.4], "area_angstrom2": 61.6, "formula": "Au54Cd28Se28", "electron_barrier_eV": 0.41, "hole_barrier_eV": 1.0, "interface_energy_J_per_m2": 0.53, "k_mesh": [4, 4, 1], "largest_force_eV_per_angstrom": 0.077, "relaxation_settled": true, "thickest_mixed_layer_angstrom": 0.0, "contact_atoms": 54, "contact_atoms_over_3.6_angstrom_from_the_semiconductors": 38, "structure_from_the_learned_potential": {"lattice_angstrom": [[4.346, 7.089, 0.0], [-4.346, 7.089, 0.0], [-2.264, -0.49, 41.632]], "species": ["Au", "Au", "Au", "Au", "Au", "Au", "Au", "Au", "Au", "Au", "Au", "Au", "Au", "Au", "Au", "Au", "Au", "Au", "Cd", "Cd", "Se", "Se", "Cd", "Se", "Se", "Cd", "Se", "Cd", "Cd", "Se", "Cd", "Se", "Cd", "Se", "Cd", "Se", "Cd", "Se", "Cd", "Se", "Cd", "Se", "Cd", "Se", "Cd", "Se", "Cd", "Se", "Cd", "Se", "Cd", "Se", "Cd", "Se", "Cd", "Se", "Cd", "Se", "Cd", "Se", "Cd", "Se", "Se", "Cd", "Cd", "Se", "Cd", "Se", "Se", "Cd", "Se", "Se", "Cd", "Cd", "Au", "Au", "Au", "Au", "Au", "Au", "Au", "Au", "Au", "Au", "Au", "Au", "Au", "Au", "Au", "Au", "Au", "Au", "Au", "Au", "Au", "Au", "Au", "Au", "Au", "Au", "Au", "Au", "Au", "Au", "Au", "Au", "Au", "Au", "Au", "Au"], "cartesian_positions_angstrom": [[2.209, 7.105, -17.112], [-0.692, 7.1, -17.083], [-3.578, 7.1, -17.084], [0.751, 4.736, -17.057], [-0.676, 11.825, -17.059], [-2.135, 9.446, -17.024], [0.758, 9.464, -16.927], [-0.682, 2.374, -16.928], [-2.136, 4.718, -16.861], [2.204, 3.929, -14.611], [3.636, 6.331, -14.604], [0.778, 6.331, -14.59], [-2.139, 6.338, -14.466], [-0.676, 3.94, -14.395], [0.74, 11.03, -14.39], [2.206, 8.668, -14.381], [-0.699, 8.663, -14.366], [0.764, 1.573, -14.358], [-0.039, 7.156, -11.968], [-0.001, 0.091, -11.969], [0.07, 11.542, -11.879], [-0.074, 4.435, -11.87], [2.178, 3.557, -10.75], [2.151, 7.968, -10.672], [-2.188, 8.003, -10.651], [2.164, 10.61, -10.538], [2.174, 4.416, -8.206], [-2.175, 7.103, -8.142], [2.171, 7.077, -8.163], [-2.173, 4.443, -8.075], [0.033, 3.543, -6.897], [-0.011, 0.882, -6.899], [-0.031, 10.632, -6.897], [0.004, 7.97, -6.898], [0.0, 14.177, -4.391], [0.0, 11.513, -4.391], [0.0, 7.088, -4.391], [0.0, 4.424, -4.391], [-2.173, 10.633, -3.136], [-2.173, 7.968, -3.136], [2.173, 10.633, -3.136], [2.173, 7.968, -3.136], [-2.173, 7.088, -0.627], [-2.173, 4.424, -0.627], [2.173, 7.088, -0.627], [2.173, 4.424, -0.627], [0.0, 10.633, 0.627], [0.0, 7.968, 0.627], [0.0, 3.544, 0.627], [0.0, 0.879, 0.627], [0.0, 7.088, 3.136], [0.0, 4.424, 3.136], [0.0, 14.177, 3.136], [0.0, 11.513, 3.136], [2.173, 10.633, 4.391], [2.173, 7.968, 4.391], [-2.173, 10.633, 4.391], [-2.173, 7.968, 4.391], [2.204, 7.083, 6.893], [2.172, 4.421, 6.901], [-2.204, 7.086, 6.895], [-2.165, 4.424, 6.901], [-0.0, 7.995, 8.066], [0.004, 3.523, 8.148], [0.005, 10.651, 8.152], [-0.003, 0.866, 8.207], [0.012, 7.085, 10.526], [0.022, 4.439, 10.649], [0.012, 11.525, 10.674], [4.338, 7.077, 10.743], [-2.11, 7.985, 11.85], [2.11, 8.009, 11.864], [2.186, 3.615, 11.979], [-2.144, 3.653, 11.98], [-0.055, 5.02, 14.249], [1.407, 7.404, 14.328], [-1.51, 7.404, 14.336], [-2.952, 5.032, 14.39], [2.845, 5.034, 14.399], [-0.052, 9.788, 14.553], [1.373, 2.695, 14.587], [-0.05, 0.292, 14.605], [-1.479, 2.694, 14.604], [-0.042, 6.646, 16.697], [-2.915, 6.626, 16.989], [2.827, 6.626, 16.998], [-1.488, 8.994, 17.048], [1.398, 8.994, 17.05], [-0.044, 11.374, 17.069], [-0.044, 1.903, 17.084], [1.396, 4.28, 17.063], [-1.483, 4.281, 17.065], [-0.044, 8.214, 19.522], [1.394, 5.86, 19.488], [-1.488, 10.578, 19.6], [-1.482, 5.86, 19.485], [-0.044, 3.484, 19.583], [-2.934, 8.212, 19.561], [1.4, 10.578, 19.602], [2.846, 8.212, 19.564], [-0.043, 12.943, 19.546], [-1.491, 7.414, 22.049], [-0.048, 5.047, 22.021], [1.41, 2.684, 22.102], [-2.953, 5.044, 22.08], [-1.505, 2.684, 22.102], [-0.048, 0.326, 22.058], [-0.048, 9.776, 22.168], [1.396, 7.415, 22.052], [2.858, 5.044, 22.08]]}, "structure_relaxed_in_r2scan": {"lattice_angstrom": [[4.346, 7.089, 0.0], [-4.346, 7.089, 0.0], [-2.259, -0.589, 41.512]], "species": ["Au", "Au", "Au", "Au", "Au", "Au", "Au", "Au", "Au", "Au", "Au", "Au", "Au", "Au", "Au", "Au", "Au", "Au", "Cd", "Cd", "Se", "Se", "Cd", "Se", "Se", "Cd", "Se", "Cd", "Cd", "Se", "Cd", "Se", "Cd", "Se", "Cd", "Se", "Cd", "Se", "Cd", "Se", "Cd", "Se", "Cd", "Se", "Cd", "Se", "Cd", "Se", "Cd", "Se", "Cd", "Se", "Cd", "Se", "Cd", "Se", "Cd", "Se", "Cd", "Se", "Cd", "Se", "Se", "Cd", "Cd", "Se", "Cd", "Se", "Se", "Cd", "Se", "Se", "Cd", "Cd", "Au", "Au", "Au", "Au", "Au", "Au", "Au", "Au", "Au", "Au", "Au", "Au", "Au", "Au", "Au", "Au", "Au", "Au", "Au", "Au", "Au", "Au", "Au", "Au", "Au", "Au", "Au", "Au", "Au", "Au", "Au", "Au", "Au", "Au", "Au", "Au"], "cartesian_positions_angstrom": [[2.207, 7.096, -17.132], [-0.708, 7.08, -17.106], [-3.568, 7.08, -17.104], [0.737, 4.728, -17.039], [-0.67, 11.817, -17.043], [-2.138, 9.436, -17.016], [0.744, 9.437, -16.872], [-0.676, 2.348, -16.874], [-2.14, 4.684, -16.78], [2.204, 3.942, -14.654], [3.638, 6.363, -14.659], [0.772, 6.363, -14.652], [-2.141, 6.361, -14.507], [-0.664, 3.958, -14.335], [0.727, 11.048, -14.333], [2.206, 8.69, -14.314], [-0.706, 8.689, -14.314], [0.77, 1.598, -14.307], [-0.045, 7.147, -12.015], [0.014, 0.079, -12.011], [0.061, 11.558, -11.83], [-0.062, 4.455, -11.822], [2.178, 3.539, -10.735], [2.157, 7.948, -10.69], [-2.182, 7.984, -10.648], [2.166, 10.591, -10.543], [2.173, 4.413, -8.192], [-2.177, 7.103, -8.143], [2.169, 7.074, -8.176], [-2.174, 4.441, -8.078], [0.025, 3.539, -6.895], [-0.014, 0.878, -6.904], [-0.026, 10.628, -6.894], [0.007, 7.966, -6.904], [0.0, 14.177, -4.391], [0.0, 11.513, -4.391], [0.0, 7.088, -4.391], [0.0, 4.424, -4.391], [-2.173, 10.633, -3.136], [-2.173, 7.968, -3.136], [2.173, 10.633, -3.136], [2.173, 7.968, -3.136], [-2.173, 7.088, -0.627], [-2.173, 4.424, -0.627], [2.173, 7.088, -0.627], [2.173, 4.424, -0.627], [0.0, 10.633, 0.627], [0.0, 7.968, 0.627], [0.0, 3.544, 0.627], [0.0, 0.879, 0.627], [0.0, 7.088, 3.136], [0.0, 4.424, 3.136], [0.0, 14.177, 3.136], [0.0, 11.513, 3.136], [2.173, 10.633, 4.391], [2.173, 7.968, 4.391], [-2.173, 10.633, 4.391], [-2.173, 7.968, 4.391], [2.192, 7.084, 6.892], [2.178, 4.425, 6.906], [-2.194, 7.086, 6.893], [-2.173, 4.427, 6.906], [-0.0, 8.014, 8.061], [0.002, 3.521, 8.137], [0.004, 10.674, 8.196], [-0.002, 0.864, 8.182], [0.004, 7.101, 10.532], [0.016, 4.456, 10.629], [0.009, 11.51, 10.726], [4.334, 7.056, 10.718], [-2.141, 8.054, 11.774], [2.133, 8.072, 11.785], [2.142, 3.659, 12.053], [-2.112, 3.688, 12.057], [-0.052, 4.958, 14.154], [1.437, 7.346, 14.163], [-1.536, 7.346, 14.178], [-2.961, 4.978, 14.423], [2.86, 4.98, 14.433], [-0.049, 9.689, 14.728], [1.392, 2.654, 14.694], [-0.048, 0.252, 14.689], [-1.492, 2.652, 14.705], [-0.039, 6.714, 16.468], [-2.885, 6.665, 17.028], [2.803, 6.665, 17.041], [-1.482, 9.026, 17.151], [1.398, 9.026, 17.152], [-0.041, 11.43, 17.096], [-0.042, 1.929, 17.111], [1.379, 4.342, 17.108], [-1.463, 4.342, 17.11], [-0.043, 8.223, 19.578], [1.383, 5.875, 19.498], [-1.489, 10.577, 19.581], [-1.472, 5.876, 19.495], [-0.044, 3.481, 19.536], [-2.936, 8.207, 19.58], [1.401, 10.577, 19.583], [2.848, 8.206, 19.583], [-0.042, 12.949, 19.528], [-1.493, 7.391, 22.015], [-0.048, 5.01, 21.929], [1.406, 2.662, 22.034], [-2.955, 5.004, 21.974], [-1.5, 2.662, 22.036], [-0.048, 0.296, 21.996], [-0.048, 9.752, 22.168], [1.398, 7.391, 22.018], [2.861, 5.004, 21.973]]}}], "notes_on_the_results": {"notes": ["the calculated gap is 0.2 to 0.4 eV narrower than the measured one"]}, "run_times": ["structure search with the learned potential PET-MAD (110 atoms): 591 s on 16 vCPUs (AMD EPYC).", "r²SCAN relaxation in our DFT code (110 atoms): 217 s on 16 vCPUs (AMD EPYC).", "r²SCAN single point in our DFT code (110 atoms): 890 s on 16 vCPUs (AMD EPYC)."]}